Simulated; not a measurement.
{"formula": "ErCu2Si2", "space_group": "I4/mmm", "property": "electric field gradients and quadrupole couplings", "method": {"name": "r²SCAN", "program": "our DFT code", "known_error": "In our tests on 74 crystals, 83 quadrupole couplings of various elements lay typically 10% from the measured ones, and within 25% four times in five, though small ones can be far off."}, "notes": ["The gradients are for atoms at rest. Vzz is the tensor's principal value of largest size. A coupling is the size of eQVzz/h, for the isotope's tabulated quadrupole moment Q (Stone, IAEA, INDC(NDS)-0833, 2021).", "In our tests on five metals of lanthanides with 4f in the core, each relaxed in both codes, our DFT code's and VASP's gradients at atoms other than the lanthanide and Pt differed by up to a quarter, and small ones and their asymmetries by more.", "Any hyperfine field from the 4f moments of Er is left out.", "The remaining notes are on the crystal's structure and ground state.", "Er is calculated as trivalent, with its 4f electrons held in the core, so their moment and levels are left out. Its PAW file is pslibrary's, regenerated with an added f projector that was set by agreement with VASP."], "caution": "Some of these results are doubtful; see the notes after them.", "structure": {"cell": {"a": 3.927, "c": 9.907}, "sites": [["Er", "2a", 0, 0, 0], ["Cu", "4d", 0, 0.5, 0.25], ["Si", "4e", 0, 0, 0.3825]], "relaxed_in": "r²SCAN", "starting_structure": "a calculated one from the Materials Project"}, "values": {"sites": {"Er": {"Vzz_1e21_V_per_m2": null}, "Cu": {"Vzz_1e21_V_per_m2": -1.31, "asymmetry": 0.0, "Vzz_axis": "along c", "isotope": "63Cu", "quadrupole_coupling_size_MHz": 6.95, "highest_NQR_line_MHz": 3.48}, "Si": {"Vzz_1e21_V_per_m2": 0.98, "asymmetry": 0.0}}}, "ground_state": {"method": "r²SCAN", "program": "our DFT code", "energy_above_hull_meV_per_atom": 0, "magnetic_order_without_4f_moments": "none"}, "repeats": [{"of": "a calculation of field gradients", "report": ["Where the record gives no value, any figure that this repeat has for it isn't a value either.", "Electric field gradients at Cu, by VASP in r²SCAN, for the crystal at rest. Vzz is the tensor's principal value of largest size, in 10²¹ V/m², and η its asymmetry. C_Q is the size of eQVzz/h, for ⁶³Cu, which has spin 3/2 and Q = −220 mb. Every atom is held where it was in our DFT code's calculation of the field gradients.", "Cu: Vzz = −1.24 along c and η = 0, so ⁶³Cu has C_Q = 6.62 MHz and its NQR line at 3.31 MHz.", "Vzz at other sites: Er +2.42, Si +0.89. Vzz at Er is unsure, since the 4f electrons are frozen as a round shell, which leaves out their own gradient.", "In our tests in r²SCAN, gradients of over 10²¹ V/m² differed between the two codes by 2.5% in the median, and by 14% or more at one site in ten.", "The f projector that our DFT code uses for Er was set by agreement with VASP, so the two codes aren't wholly independent here.", "The number of sites follows from the structure, which the repeat holds, so it isn't checked."]}], "notes_on_the_results": {"notes": ["In 10²¹ V/m², Vzz comes out as +3.03 (asymmetry 0.00) at Er. That isn't given as a value, since the 4f electrons are frozen as a round shell, which leaves out their own gradient.", "By Löwdin's projections, Cu's d orbitals hold 9.69 electrons, and dxy + dx²−y² − (dxz + dyz)/2 − dz² is +0.02, with z along the axis of Vzz. These counts move charge from anions to cations, so they compare only between sites with like neighbours, and to about 0.03 electron. A positive imbalance makes Vzz more positive, but uneven p orbitals, which aren't counted, often outweigh it.", "At Si, a coarser mesh of k-points may change the gradient by up to a quarter, or by 0.04 × 10²¹ V/m² where it is small."]}, "run_times": {"this_property": ["Our DFT code, r²SCAN single point with electric field gradients, 2 runs (5 atoms): 14 s (3,087 k-points) and 21 s (5,400 k-points) on 4 vCPUs (AMD EPYC).", "Our DFT code, r²SCAN single point (5 atoms, 1,125 k-points): 11 s on 4 vCPUs (AMD EPYC).", "Together these used 3.1 vCPU-minutes."]}}